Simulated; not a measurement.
{"formula": "Bi2Mo3O12", "space_group": "P2_1/c", "property": "the electronic and static permittivities, Born charges and optical vibrations at Γ", "method": {"name": "the dielectric response, starting from the crystal as relaxed in r²SCANh", "program": "our DFT code", "run_in": "r²SCANh", "by_quantity": ["birefringence: r²SCANh, of the electrons alone, at long wavelengths; in size", "refractive index: r²SCANh, of the electrons alone, at long wavelengths"], "in_general": "Perturbation theory gives the electronic permittivity and, except in most magnets, the Born charges. Where it can't take the ground state's functional, another stands in. Harmonic vibrations give the ions' part. Against measurements, r²SCAN's electronic permittivity was typically 5% off (HSE06's 2%), at worst 31% high or 66% low, and the top frequency 3%. Across 120 crystals, r²SCAN's static permittivity was typically 4% off below 20, and 21% above. Our DFT code gives the electrons' response and force constants. A repeat uses VASP. Our own scripts take slopes where runs give only forces or Berry phases, impose symmetry and sum rules, find the modes, and apply Gonze and Lee's formulas.", "caveats": ["Our DFT code calculated the response to a field and the vibrations at Γ by perturbation theory in r²SCANh, for the relaxed crystal. The force constants come from a coarser k-mesh than usual, and are corrected by the change that r²SCAN shows between the two. The field's k-mesh was a little too coarse. So the response is corrected by two thirds of the change that r²SCAN shows from that mesh to a converged one, since HSE06's electronic permittivity changed by about that share in our tests.", "Those differ slightly, which adds to the error of any difference between the runs, and can by itself fail a check."]}, "structure": {"cell": {"a": 7.692, "b": 11.455, "c": 11.957, "beta": 114.69}, "sites": [["Bi", "4e", 0.089, 0.1295, 0.4162], ["Bi", "4e", 0.2633, 0.6337, 0.755], ["Mo", "4e", 0.0415, 0.6133, 0.4189], ["Mo", "4e", 0.2614, 0.1325, 0.8033], ["Mo", "4e", 0.4243, 0.6504, 0.108], ["O", "4e", 0.044, 0.209, 0.8013], ["O", "4e", 0.0608, 0.0551, 0.2399], ["O", "4e", 0.1288, 0.2099, 0.0792], ["O", "4e", 0.1315, 0.55, 0.5784], ["O", "4e", 0.159, 0.0594, 0.6639], ["O", "4e", 0.2221, 0.6961, 0.1499], ["O", "4e", 0.2301, 0.7028, 0.434], ["O", "4e", 0.2966, 0.562, 0.9804], ["O", "4e", 0.3019, 0.0299, 0.9131], ["O", "4e", 0.374, 0.2067, 0.4269], ["O", "4e", 0.457, 0.0513, 0.2796], ["O", "4e", 0.4908, 0.1838, 0.8002]], "relaxed_in": "r²SCANh", "starting_structure": "a calculated one from the Materials Project"}, "values": {"electronic_permittivity": 4.73, "static_permittivity": 23.8, "refractive_index": 2.175, "birefringence": 0.137, "lowest_optical_vibration_at_Γ_in_cm⁻¹": 38, "highest_vibration_at_Γ_without_the_longitudinal_shift_in_cm⁻¹": 1006, "highest_vibration_at_Γ_with_the_longitudinal_shift_in_cm⁻¹": 1006}, "notes_on_the_results": {"notes": ["Our DFT code calculated the response to a field and the vibrations at Γ by perturbation theory in r²SCANh, for the relaxed crystal. The force constants come from a coarser k-mesh than usual, and are corrected by the change that r²SCAN shows between the two. The field's k-mesh was a little too coarse. So the response is corrected by two thirds of the change that r²SCAN shows from that mesh to a converged one, since HSE06's electronic permittivity changed by about that share in our tests. Uncorrected, its mean is 4.67.", "Electronic permittivity ε∞, with the ions held: 4.50 along b, and from 4.59 to 5.10 in the plane of a and c, with a mean of 4.73. Well below the gap and above the vibrations, the mean gives a refractive index of 2.175, and the birefringence is 0.137.", "Born charges in e, as means over directions, with their range over an element's sites: Bi +5.14 to +5.37, Mo +5.13 to +5.98, O −2.86 to −1.35.", "Static permittivity, with the ions free and the cell held: 19.0 along b, and from 16.4 to 36.1 in the plane of a and c, with a mean of 23.8. Of the 19.1 that the ions add to the mean, 3.23 comes from the vibration at 94 cm⁻¹ (kinetic energy 36% Mo, 34% Bi and 30% O). The lowest vibration that adds 0.1 or more is at 39 cm⁻¹ (60% Bi, 23% Mo and 17% O), and adds 0.21. The polar vibrations' mean frequency, weighted by what each adds and taken over inverse squares, is 100 cm⁻¹.", "Optical vibrations at Γ, without the longitudinal shift, run from 38 to 1006 cm⁻¹, and number 201. The lowest one's kinetic energy is 67% Bi, 19% Mo and 14% O, and the highest one's 88% O and 12% Mo. With the field that a long polar wave brings, the polar vibrations reach 1004 cm⁻¹ at most, so the highest frequency is still the 1006 of one that isn't polar."]}, "run_times": {"this_calculation": ["Our DFT code, r²SCANh DFPT Γ-point phonons with their ground state (68 atoms, 4 k-points): 4.0 h on 32 vCPUs (AMD EPYC).", "Our DFT code, r²SCAN DFPT Γ-point phonons with their ground state, 2 runs (68 atoms): 3.1 min (4 k-points) and 6.9 min (12 k-points) on 16 vCPUs (AMD EPYC).", "Our DFT code, r²SCANh single point (68 atoms, 4 k-points): 61 s on 16 vCPUs (Intel Xeon).", "Our DFT code, r²SCANh DFPT permittivity and Born charges with their ground state (68 atoms, 4 k-points): 37 min on 32 vCPUs (Intel Xeon).", "Our DFT code, r²SCAN DFPT permittivity and Born charges with their ground state (68 atoms, 4 k-points): 12 min on 16 vCPUs (Intel Xeon).", "Our DFT code, r²SCAN DFPT permittivity and Born charges with their ground state (68 atoms, 12 k-points, further k-points of its own for the field's response): 3.4 min on 16 vCPUs (Intel Xeon).", "Together these used 153 vCPU-hours."]}}